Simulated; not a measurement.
{"formula": "Ca2GaSbSe5", "space_group": "Cmc2_1", "property": "lattice thermal conductivity", "of": {"temperature_K": 600}, "method": {"name": "the phonons' Boltzmann equation with three-phonon, four-phonon and isotope scattering, and wave-like tunnelling between branches, on forces from r²SCAN+rVV10", "program": "The DFT code, phono3py 4.13 and FourPhonon 1.3, with our own scripts for the force constants", "known_error": "In our tests near 300 K, some in PBEsol, crystals that were too anharmonic for this method or had imaginary modes came out at 0.3 to 4 times the measured value."}, "notes": ["The crystal is taken as perfectly ordered, and any mixing of its elements on one kind of site, as in a solid solution, would usually lower the conductivity, and greatly if their masses differ widely.", "An element's sites are numbered in the order in which the structure lists them.", "Wavevectors q are in the reciprocal axes of the conventional cell.", "The values leave out spin–orbit coupling.", "The remaining notes are on the crystal's structure and ground state.", "Without spin–orbit coupling, a narrow gap in r²SCAN+rVV10 of a compound of Sb, Te, Hg or Tl can be too wide as well as too narrow."], "caution": "Some of these results are doubtful; see the notes after them.", "structure": {"cell": {"a": 3.979, "b": 17.992, "c": 12.521}, "sites": [["Ca", "4a", 0, 0.1117, 0], ["Ca", "4a", 0, 0.124, 0.3552], ["Ga", "4a", 0, 0.4458, 0.2534], ["Sb", "4a", 0, 0.2074, 0.6519], ["Se", "4a", 0, 0.0332, 0.6443], ["Se", "4a", 0, 0.2839, 0.9967], ["Se", "4a", 0, 0.3193, 0.3225], ["Se", "4a", 0, 0.3543, 0.6759], ["Se", "4a", 0, 0.4915, 0.9184]], "relaxed_in": "r²SCAN+rVV10", "starting_structure": "a calculated one from the Alexandria database"}, "values": {"conductivity_W_per_m_K": null}, "ground_state": {"method": "r²SCAN+rVV10", "program": "dft", "energy_above_hull_meV_per_atom": 43, "magnetic_order": "none"}, "notes_on_the_results": {"notes": ["The conductivity isn't settled, since at 600 K the calculated widths of its phonons are on average 9.3% of their frequencies, and we trust this perturbation theory only up to 8%. The fitted force constants give no imaginary phonon.", "The solution itself came to 0.64 W/(m K), as a mean over directions. That and the figures below may be far off, and count as no values. In our tests, crystals that were too anharmonic mostly came out at 0.4 to 0.9 times their measured conductivities, but CuI at 4 times. The force constants were fitted to the forces in 78 randomly displaced supercells, with Born charges found by perturbation theory with r²SCAN.", "By direction, the solution came to 0.93 W/(m K) along a, 0.46 along b and 0.52 along c.", "The heat capacity is 1.65 MJ/(m³ K). In displacements as large as classical thermal motion's, the cubic forces are 28% of the harmonic ones. The strongest bonds set that figure, which says little of a loosely held atom. Over all the modes, most of which carry little heat, the phonons' widths are on average 9.3% of their frequencies. Four-phonon collisions make 17% of the scattering of those that carry the heat.", "Half of the heat is carried by phonons below 39 cm⁻¹, and nine tenths below 128, in a spectrum that reaches 294 and whose widest gap runs from 254 to 270. Half is carried by free paths of over 3.8 nm, in modes that hold 1.0% of the heat capacity. Half is carried by phonons that are faster than 1.8 km/s, and half by those that live longer than 2.0 ps. These medians follow whichever modes still carry the heat, so more scattering can raise them.", "By frequency, in steps of 20 cm⁻¹ from zero, the shares of the heat are 21, 30, 18, 8, 7, 5, 2, 1, 2 and 2%, with 5% above 200. By branch, counted from the lowest at each wavevector, the first 6 carry 18, 22, 12, 10, 4 and 3%, and the other 48 together 32%.", "These are the 8 modes with the largest shares of the heat on this mesh of 390 wavevectors, each with its number of equivalent wavevectors, its frequency, speed and lifetime, and their joint share: branch 2 at q = (1/13, 0, 1/5), ×4, 19 cm⁻¹, 2.3 km/s, 17 ps, 4.2%; branch 2 at q = (1/13, 1/3, 1/5), ×8, 24 cm⁻¹, 2.1 km/s, 7.2 ps, 2.7%; branch 3 at q = (0, 0, 1/5), ×2, 20 cm⁻¹, 3.6 km/s, 7.7 ps, 2.3%; branch 3 at q = (0, 1/3, 0), ×2, 22 cm⁻¹, 3.3 km/s, 7.2 ps, 2.2%; branch 1 at q = (1/13, 0, 0), ×2, 14 cm⁻¹, 2.2 km/s, 15 ps, 2.2%; branch 3 at q = (0, 1/3, 1/5), ×4, 30 cm⁻¹, 3.2 km/s, 4.3 ps, 2.0%; branch 4 at q = (1/13, 1/3, 0), ×4, 36 cm⁻¹, 3.7 km/s, 2.9 ps, 1.9%; branch 4 at q = (1/13, 0, 1/5), ×4, 37 cm⁻¹, 4.1 km/s, 2.4 ps, 1.9%. The modes nearest Γ also stand for the longer waves that the mesh misses, so their shares, and those of the lowest frequencies, depend on the mesh. The four-phonon rates are sampled at random, so the lifetime and share of a mode that is scattered mostly that way can be far off.", "It would be 12% higher without four-phonon scattering, the same with one isotope of each element, and 1% lower by relaxation times, which treat every collision as resisting the flow. Tunnelling between modes gives 49% of it, or 0.31 W/(m K), which is left out of the shares of the heat above. Our own correction for the longest sound waves, which phono3py's mesh samples poorly, gives 7% of the conductivity. In grains of 100 nm, whose walls scatter every phonon, it is 0.61 W/(m K), or 95% as much. That includes 0.31 W/(m K) of tunnelling, which was calculated again with the walls' scattering added to the modes' widths. Of the heat in those grains, tunnelling aside, half is carried below 41 cm⁻¹ and nine tenths below 138, and the lowest three branches carry 48%. With tunnelling, the conductivity within such a grain is 0.89 W/(m K) along a, 0.44 along b and 0.49 along c. Tunnelling isn't calculated again for the mean values without four-phonon scattering and with one isotope of each element, but is held at 0.31 W/(m K).", "By the fitted force constants, the lowest optical mode at Γ is 26 cm⁻¹, with 66% of its kinetic energy on Se (38% on Se1 and 12% on Se4) and 18% on Sb; and the lowest mode of the waves that double the cell, at q = (0, 0, 1/2), is 26 cm⁻¹, moving the atoms mostly along b, with 61% of its kinetic energy on Se (19% on Se1 and 14% on Se4), 20% on Sb and 11% on Ga. Under 40 cm⁻¹ the fit can be off by tens of cm⁻¹, and can hide a weak instability. A mode can be low because its atoms are heavy, so these shares needn't show which atom is held most loosely.", "At 600 K its phonons are strongly damped. Heat then also shifts their frequencies, which is left out, and can change the value by a third or more.", "A separate calculation of its harmonic spectrum, by frozen waves, found no imaginary mode at its own wavevectors."]}, "run_times": {"this_property": ["Drawing of randomly displaced supercells: 2 s on 4 vCPUs (AMD EPYC).", "r²SCAN+rVV10 single point, 82 runs: from 11 s (54 atoms, 2×2×2 k-mesh) to 2.1 min (90 atoms, 2×2×2 k-mesh) on 16 vCPUs, summing to 37 min.", "r²SCAN DFPT permittivity and Born charges with their ground state (18 atoms, 81 k-points, further k-points of its own for the field's response): 1.7 min on 16 vCPUs (AMD EPYC).", "phono3py and FourPhonon, phonon Boltzmann transport with three-phonon scattering and randomly sampled four-phonon processes, after a fit of force constants to given forces (18 atoms, 390 three-phonon q-points): 4.1 min on 16 vCPUs (Intel Xeon).", "Together these used 11 vCPU-hours."]}}